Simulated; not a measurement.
{"formula": "ZnTe", "space_group": "F-43m", "property": "a dopant's or impurity's charge states, levels and formation energy", "of": {"defect": "interstitial N"}, "series": ["Guests between the atoms in ZnTe (F-43m)", "N between the atoms in different crystals"], "results": {"r²SCAN+rVV10": {"method": {"name": "r²SCAN+rVV10 supercell at one k-point, searched from several starting structures in PBEsol, corrected for its size, and set against HSE06's band edges, with the energies of the states that are stable or nearly so from a larger supercell of 128 atoms", "program": "VASP 6.6.1 for the supercells and the alignment of the band edges, and our DFT code for the host's permittivities, gap in HSE06 and competing phases, with our own scripts for the search, the relaxations and the size correction", "known_error": "As it's run here, against 10 measured levels of interstitials (all in Si or Ge), this method was 0.08 eV off on average, or 7% of the gap (18% at worst), where guessing mid-gap is 27% off. Any that it didn't find in the gap (2) count as at its edge. That passed our mark. The tests of the method as it's run here weren't blind: the calculation, and our rules for which values count, were refined after results on those cases had been seen, though nothing was fitted to them. Formation energies were checked only for 8 interstitial 3d metals in Si, and were 0.43 eV (16%) from measured ones on average, and mostly too low.", "formation_energies": "They are VASP's, all raised by 0.08 eV, which is our DFT code's difference from it on single points at a charge of −1, each with its own elements. That is because VASP's PAW files here are lighter."}, "values": {"host_band_gap_in_HSE06_eV": 2.32, "stable_charges": [1, 0, -1, -3], "transition_levels": [{"charges": "+1/0", "above_valence_band_eV": 0.35, "below_conduction_band_eV": 1.98}, {"charges": "0/-1", "above_valence_band_eV": 1.03, "below_conduction_band_eV": 1.29}, {"charges": "-1/-3", "above_valence_band_eV": 2.06, "below_conduction_band_eV": 0.26}], "formation_energy_with_fermi_level_at_valence_band_top_eV": {"+1": 4.08, "0": 4.43, "-1": 5.46, "-2": 7.76, "-3": 9.58}, "formation_energy_with_fermi_level_in_mid_gap_eV": 4.29, "growth_for_these_energies": {"favours_the_defect": "most", "chemical_potentials_from_elements_at_0_K_eV": {"N": -1.03}, "in_equilibrium_with": ["N₂ gas at 1000 K and 1 bar"]}, "unpaired_electrons": {"+1": null, "0": 1, "-1": 0, "-3": 0}}, "bader_charges": {"method": "Bader's partition of r²SCAN+rVV10's density in our DFT code, on VASP's structures and spins, in units of e. They are usually much smaller than formal charges.", "by_the_cell's_charge": {"+1": {"guest": -1.14, "nearest_neighbours": [{"element": "Zn", "count": 2, "mean_charge": 0.78, "in_the_perfect_crystal": 0.6}, {"element": "Te", "count": 1, "mean_charge": 0.44, "in_the_perfect_crystal": -0.6}]}, "0": {"guest": -1.18, "nearest_neighbours": [{"element": "Zn", "count": 2, "mean_charge": 0.79, "in_the_perfect_crystal": 0.6}, {"element": "Te", "count": 1, "mean_charge": 0.17, "in_the_perfect_crystal": -0.6}]}, "−1": {"guest": -1.34, "nearest_neighbours": [{"element": "Zn", "count": 2, "mean_charge": 0.77, "in_the_perfect_crystal": 0.6}, {"element": "Te", "count": 1, "mean_charge": 0.03, "in_the_perfect_crystal": -0.6}]}, "−3": {"guest": -1.5, "nearest_neighbours": [{"element": "Zn", "count": 4, "mean_charge": 0.77, "in_the_perfect_crystal": 0.6}]}}}, "second_code": {"method": "Our DFT code repeated the stable states in r²SCAN+rVV10 as single points on VASP's structures and spins, with its own PAW files and its own energies of the elements. It then searched each for a lower electronic state, with the spin free and the atoms held. The structures, the band edges, any change in a larger supercell and any hydrogen-like estimate are taken from the first calculation, so those aren't checked.", "levels_above_valence_band": {"(+1/0)": {"VASP_eV": 0.35, "dft_eV": 0.35, "difference_as_percent_of_the_gap": 0.0}, "(0/−1)": {"VASP_eV": 1.03, "dft_eV": 1.01, "difference_as_percent_of_the_gap": -0.9}, "(−1/−3)": {"VASP_eV": 2.06, "dft_eV": 2.03, "difference_as_percent_of_the_gap": -1.3}}, "formation_energy_from_the_elements_in_mid_gap": {"VASP_eV": 3.18, "dft_eV": 3.26, "difference_as_percent": 2.6}, "search_by_charge": {"+1": "It found no state more than 0.05 eV lower.", "0": "It found no state more than 0.05 eV lower.", "−1": "It found no state more than 0.05 eV lower.", "−3": "It found no state more than 0.05 eV lower."}}, "g0w0": {"method": "Our DFT code ran G₀W₀ from r²SCAN, without spin–orbit coupling, on the host's own cell, with a k-mesh of 4×4×4, and on the defect's closed shells, with the supercell's 54 sites and one k-point. A closed shell's quasiparticle gives the level with the atoms held, and our own code corrects that for the cell's size, taking its charge as a point. VASP's energy of the relaxation that follows is added where an electron leaves, and subtracted where one arrives. A level that takes several electrons at once is the mean of its steps. These levels weren't converged in the cell's size or checked against measurements, and a d or f level can depend strongly on the functional from which G₀W₀ starts.", "host's_gap_eV": 2.53, "levels": {"(0/−1)": {"r²SCAN+rVV10's_level_as_percent_of_HSE06's_gap": 44, "doubt": "Our DFT code warned of this quasiparticle, or it mixes several of r²SCAN's orbitals.", "G₀W₀'s_level_above_its_valence_band_eV": 1.14, "as_percent_of_its_gap": 45, "steps": [{"from_charge": -1, "to_charge": 0, "G₀W₀'s_level_with_the_atoms_held_eV": 0.66, "r²SCAN+rVV10's_relaxation_energy_eV": 0.37, "doubt": "Relaxed from its copy nearest the initial structure, the final state lies 0.05 eV lower in this supercell, so the relaxation energy is unsure by at least that difference.", "change_in_a_larger_supercell_eV": 0.12}]}}}}, "HSE06": {"method": {"name": "HSE06 supercell at one k-point, with the atoms relaxed from where r²SCAN+rVV10 left them after a search in PBEsol, and corrected for its size, with r²SCAN+rVV10's changes of energy in a larger supercell of 128 atoms", "program": "Our DFT code, after the semilocal runs in VASP 6.6.1, with our own scripts for the search, the relaxations and the size correction", "known_error": "As it's run here, against 9 measured levels of interstitials (all in Si or Ge), this method was 0.13 eV off on average, or 12% of the gap (28% at worst), where guessing mid-gap is 26% off. Any that it didn't find in the gap (2) count as at its edge. That missed our pass mark, since it lacked over a fifth of the levels. It gave no value for 1 more. The tests of the method as it's run here weren't blind: the calculation, and our rules for which values count, were refined after results on those cases had been seen, though nothing was fitted to them."}, "values": {"host_band_gap_eV": 2.32, "stable_charges": [1, 0, -1, -3], "transition_levels": [{"charges": "+1/0", "above_valence_band_eV": 0.32, "below_conduction_band_eV": 2.0}, {"charges": "0/-1", "above_valence_band_eV": 1.06, "below_conduction_band_eV": 1.26}, {"charges": "-1/-3", "above_valence_band_eV": 2.11, "below_conduction_band_eV": 0.21}]}}, "DD-RSH-CAM": {"method": {"name": "DD-RSH-CAM supercell at one k-point, with the atoms relaxed from where r²SCAN+rVV10 left them after a search in PBEsol, and also from where the other hybrid did, and corrected for its size, with r²SCAN+rVV10's changes of energy in a larger supercell of 128 atoms", "program": "Our DFT code, after the semilocal runs in VASP 6.6.1, with our own scripts for the search, the relaxations and the size correction", "known_error": "As it's run here, against 9 measured levels of interstitials (all in Si or Ge), this method was 0.23 eV off on average, or 20% of the gap (54% at worst), and mostly too high, where guessing mid-gap is 26% off. Any that it didn't find in the gap (2) count as at its edge. That missed our pass mark, since it lacked over a fifth of the levels. It gave no value for 1 more. The tests of the method as it's run here weren't blind: the calculation, and our rules for which values count, were refined after results on those cases had been seen, though nothing was fitted to them."}, "values": {"host_band_gap_eV": 2.81, "stable_charges": [1, 0, -1, -3], "transition_levels": [{"charges": "+1/0", "above_valence_band_eV": 0.44, "below_conduction_band_eV": 2.36}, {"charges": "0/-1", "above_valence_band_eV": 1.42, "below_conduction_band_eV": 1.39}, {"charges": "-1/-3", "above_valence_band_eV": 2.31, "below_conduction_band_eV": 0.5}], "capture_of_a_carrier": {"charge_before": -1, "captures": "hole", "zero_phonon_line_eV": 1.42, "relaxation_energy_eV": 0.58, "mean_phonon_energy_meV": 24, "huang_rhys_factor": 24.5, "classical_barrier_to_nonradiative_capture_eV": 0.3, "emission_peak_if_radiative_eV": 0.83, "emission_width_at_300_K_eV": 0.42}}}}, "formation_energy_from_the_elements_in_mid_gap": {"about": "The guest comes from its element at 0 K, and any atom that it replaces returns to its own, so no compound limits their chemical potentials. The Fermi level is in the middle of HSE06's gap, and each method has its own lowest charge there. The elements have r²SCAN's structures and magnetic orders in each method, but for weak moments and moves worth under 0.05 eV, and any change that r²SCAN found in a larger supercell is added in each. Unless it's noted otherwise, the r²SCAN and rev-vdW-DF2 values are VASP's, shifted by our DFT code's difference from it on single points in r²SCAN. The HSE06 value comes from the same code and supercells as its levels, with no dispersion forces. The rev-vdW-DF2 value comes from single points in VASP on r²SCAN's structures and spins, at each charge within 0.5 eV of the lowest in r²SCAN. HSE06's and rev-vdW-DF2's formation energies haven't been checked against measurements.", "r²SCAN+rVV10": {"program": "VASP, shifted towards our DFT code", "charge": -1, "energy_eV": 3.26}, "HSE06": {"program": "our DFT code", "charge": -1, "energy_eV": 3.78, "by_charge_with_fermi_level_at_valence_band_top_eV": {"+1": 3.56, "0": 3.88, "−1": 4.94, "−3": 9.17}}, "rev-vdW-DF2": {"program": "VASP, shifted towards our DFT code", "charge": -1, "energy_eV": 3.13}, "agreement": {"on_the_sign": "they agree", "spread_eV": 0.65, "spread_as_percent_of_the_mean_size": 19}}, "explaining_quantities": {"about": "These are for the first supercell, and the charges that came out stable, except those whose energy is only an estimate. Each functional relaxes from the last one's structure, and stops once it's predicted to gain under 8 meV more (16 in r²SCAN, after its first step), so distances may be a few hundredths of an Å off its own minimum, or still the last one's. One k-point can split bonds that should be equal, by as much as 6% for a soft centre in a narrow gap, and so a splitting of that size doesn't show a real distortion. A guest's move off its site may be false too. Orbitals are Kohn–Sham ones at the supercell's one k-point, which misses the band edges, and count from that functional's own valence-band top with no correction for the cell's charge, so they aren't transition levels. The nearest atoms needn't all be bonded.", "host_band_edges_on_r²SCAN+rVV10's_structure_with_the_mean_potentials_aligned": {"r²SCAN+rVV10": {"valence_band_top_eV": 0.0, "conduction_band_bottom_eV": 1.84}, "HSE06": {"valence_band_top_eV": -0.28, "conduction_band_bottom_eV": 2.05}}, "host_static_permittivity_in_r²SCAN_principal_values": [10.3, 10.3, 10.3], "r²SCAN+rVV10": {"moments_and_shares": "within VASP's atomic spheres", "by_charge": {"+1": {"is_settled": false, "nearest_atoms_Å": {"Te": [1.96, 3.54], "Zn": [1.97, 2.0]}, "largest_move_of_a_host_atom_Å": 0.88, "the_cell's_moment_μB": 2, "moment_on_the_guest_μB": 0.55, "highest_filled_orbital": {"eV": -0.15, "percent_on_the_guest": 0}, "lowest_empty_orbital": {"eV": 0.21, "percent_on_the_guest": 15}}, "0": {"nearest_atoms_Å": {"Zn": [1.94, 1.96], "Te": [2.0, 3.57]}, "largest_move_of_a_host_atom_Å": 1.0, "the_cell's_moment_μB": 1, "moment_on_the_guest_μB": 0.46, "highest_filled_orbital": {"eV": 0.08, "percent_on_the_guest": 9}, "lowest_empty_orbital": {"eV": 0.85, "percent_on_the_guest": 50}}, "-1": {"nearest_atoms_Å": {"Zn": [1.88, 1.9], "Te": [2.07, 3.1]}, "largest_move_of_a_host_atom_Å": 1.18, "the_cell's_moment_μB": 0, "highest_filled_orbital": {"eV": 0.34, "percent_on_the_guest": 19}, "lowest_empty_orbital": {"eV": 2.6, "percent_on_the_guest": 0}}, "-3": {"nearest_atoms_Å": {"Zn": [1.95, 1.94, 1.95, 1.95]}, "largest_move_of_a_host_atom_Å": 0.69, "the_cell's_moment_μB": 0, "highest_filled_orbital": {"eV": 0.8, "percent_on_the_guest": 34}, "lowest_empty_orbital": {"eV": 2.61, "percent_on_the_guest": 0}}}}, "HSE06": {"moments_and_shares": "Hirshfeld's and Voronoi's, in our DFT code", "by_charge": {"+1": {"nearest_atoms_Å": {"Zn": [1.92], "Te": [2.08, 2.11, 3.35]}, "largest_move_of_a_host_atom_Å": 0.85, "the_cell's_moment_μB": 0, "highest_filled_orbital": {"eV": -0.19, "percent_on_the_guest": 2}, "lowest_empty_orbital": {"eV": 1.85, "percent_on_the_guest": 20}}, "0": {"nearest_atoms_Å": {"Zn": [1.94, 1.96], "Te": [2.0, 3.58]}, "largest_move_of_a_host_atom_Å": 1.02, "the_cell's_moment_μB": 1, "moment_on_the_guest_μB": 0.61, "highest_filled_orbital": {"eV": 0.01, "percent_on_the_guest": 6}, "lowest_empty_orbital": {"eV": 1.4, "percent_on_the_guest": 51}}, "-1": {"nearest_atoms_Å": {"Zn": [1.88, 1.89], "Te": [2.05, 3.13]}, "largest_move_of_a_host_atom_Å": 1.16, "the_cell's_moment_μB": 0, "highest_filled_orbital": {"eV": 0.32, "percent_on_the_guest": 15}, "lowest_empty_orbital": {"eV": 3.13, "percent_on_the_guest": 0}}, "-3": {"nearest_atoms_Å": {"Zn": [1.94, 1.94, 1.95, 1.95]}, "largest_move_of_a_host_atom_Å": 0.7, "the_cell's_moment_μB": 0, "highest_filled_orbital": {"eV": 0.68, "percent_on_the_guest": 33}, "lowest_empty_orbital": {"eV": 3.15, "percent_on_the_guest": 0}}}}, "DD-RSH-CAM": {"moments_and_shares": "Hirshfeld's and Voronoi's, in our DFT code", "by_charge": {"+1": {"nearest_atoms_Å": {"Te": [1.94, 3.59], "Zn": [2.0, 2.02]}, "largest_move_of_a_host_atom_Å": 0.9, "the_cell's_moment_μB": 2, "moment_on_the_guest_μB": 0.79, "highest_filled_orbital": {"eV": -0.19, "percent_on_the_guest": 0}, "lowest_empty_orbital": {"eV": 0.97, "percent_on_the_guest": 12}}, "0": {"nearest_atoms_Å": {"Zn": [1.94, 1.97], "Te": [2.0, 3.58]}, "largest_move_of_a_host_atom_Å": 1.02, "the_cell's_moment_μB": 1, "moment_on_the_guest_μB": 0.69, "highest_filled_orbital": {"eV": 0.07, "percent_on_the_guest": 7}, "lowest_empty_orbital": {"eV": 2.02, "percent_on_the_guest": 54}}, "-1": {"nearest_atoms_Å": {"Zn": [1.88, 1.9], "Te": [2.04, 3.12]}, "largest_move_of_a_host_atom_Å": 1.14, "the_cell's_moment_μB": 0, "highest_filled_orbital": {"eV": 0.41, "percent_on_the_guest": 14}, "lowest_empty_orbital": {"eV": 3.5, "percent_on_the_guest": 1}}, "-3": {"nearest_atoms_Å": {"Zn": [1.94, 1.94, 1.94, 1.94]}, "largest_move_of_a_host_atom_Å": 0.7, "the_cell's_moment_μB": 0, "highest_filled_orbital": {"eV": 0.7, "percent_on_the_guest": 33}, "lowest_empty_orbital": {"eV": 3.53, "percent_on_the_guest": 0}}}}}, "structure": {"host": {"relaxed_in": "r²SCAN+rVV10", "relaxed_by": "our DFT code", "cell": {"a": 6.081}, "sites": [["Zn", "4a", 0, 0, 0], ["Te", "4c", 0.25, 0.25, 0.25]], "starting_structure": "a measured one from the Crystallography Open Database"}, "defect_in_r²SCAN+rVV10": {"supercell_vectors_Å": [[9.122, 0.0, -9.122], [0.0, 9.122, -9.122], [9.122, 9.122, 0.0]], "the_16_nearest_atoms_from_the_guest_by_charge_Å": {"+1, not settled": [["Te", 1.91, -0.14, -0.44], ["Zn", -0.6, 1.39, 1.26], ["Zn", -0.73, -1.26, -1.37], ["Te", -2.01, -0.02, 2.92], ["Te", -1.95, 3.07, -0.2], ["Te", -2.04, -3.04, -0.04], ["Zn", 2.94, -1.68, 1.58], ["Te", -1.99, 0.12, -3.18], ["Zn", 2.94, 1.89, -1.95], ["Zn", -3.59, -1.51, 1.45], ["Te", 1.0, 2.97, 2.8], ["Zn", -3.56, 1.63, -1.68], ["Te", 1.09, -2.96, 2.88], ["Te", 0.98, -2.87, -3.03], ["Te", 1.09, 3.13, -3.21], ["Zn", -0.43, -1.45, 4.44]], "0": [["Zn", -0.53, -1.23, -1.4], ["Zn", -0.83, 1.31, 1.2], ["Te", 1.91, 0.56, 0.2], ["Te", -2.01, -2.95, -0.06], ["Zn", 2.9, -1.53, 1.5], ["Te", -2.1, -0.02, 2.98], ["Te", -1.94, 0.15, -3.12], ["Te", -2.02, 3.13, -0.19], ["Zn", 2.89, 1.72, -1.91], ["Zn", -3.62, -1.51, 1.44], ["Te", 1.11, -2.89, 2.86], ["Te", 0.87, 3.01, 2.84], ["Te", 1.02, -2.81, -3.01], ["Zn", -3.58, 1.65, -1.69], ["Te", 1.12, 3.13, -3.19], ["Zn", -0.43, -1.43, 4.43]], "-1": [["Zn", -0.42, 1.67, 0.76], ["Zn", -0.99, -0.72, -1.45], ["Te", 1.75, -0.13, -1.1], ["Te", -1.97, 0.19, 2.38], ["Zn", 3.01, -1.32, 0.79], ["Te", -1.99, -2.94, -0.63], ["Te", 1.24, -2.7, 2.23], ["Te", -1.82, 3.26, -0.76], ["Zn", -3.47, -1.37, 0.91], ["Zn", -0.33, -1.25, 3.79], ["Te", 1.2, 3.12, 2.22], ["Zn", 2.8, 1.9, -2.22], ["Te", -1.8, 0.24, -3.71], ["Zn", -0.27, -4.3, 0.82], ["Zn", -3.39, 1.79, -2.26], ["Te", 1.03, -2.86, -3.69]], "-3": [["Zn", 1.13, -1.12, -1.12], ["Zn", -1.12, -1.11, 1.13], ["Zn", 1.12, 1.13, 1.13], ["Zn", -1.12, 1.14, -1.12], ["Te", 0.0, -3.26, 0.01], ["Te", 0.02, 0.0, -3.26], ["Te", -3.26, 0.0, 0.03], ["Te", 3.26, -0.01, -0.02], ["Te", -0.03, -0.01, 3.27], ["Te", 0.0, 3.28, 0.0], ["Te", 2.92, 2.91, 2.92], ["Te", -2.94, 2.91, -2.94], ["Zn", -4.61, -1.52, -1.52], ["Zn", -1.53, -4.61, -1.52], ["Zn", -1.52, -1.52, -4.61], ["Zn", 1.53, -4.61, 1.54]]}}}, "notes": {"on all the methods": ["Charges from +1 to −3 were calculated, in a supercell of 54 atoms whose images lie 12.9 Å apart. There, at one mean-value k-point, away from Γ, VASP relaxed 104 defect structures with PBEsol, and then, with r²SCAN+rVV10, the best at each charge that the defect held. A relaxation stops, often at its first step in the second functional, once it is predicted to gain under 4 meV more in the first or 8 meV in the second (16 after its first step), and that gain is counted. One that runs out of steps may have up to 50 meV left. The size correction (after Kumagai and Oba) uses a static permittivity of 10.3. Of the structures in PBEsol, 60 began from random places, at charges of +1, 0, −1, −2 and −3, and eleven of these came to no usable end. Where PBEsol left other forms near the best there, the lowest few were relaxed in r²SCAN+rVV10 too. Last, nine in PBEsol began from the best structure of a nearby charge. That stage, with its finds carried to nearby charges, lowered the first supercell's own state by 0.05 eV at +1 and 0.22 eV at −1. Since the first supercell's size can decide between close structures, one more of them, at a charge of 0, was relaxed in r²SCAN+rVV10 in a larger one too. No clearly lower state came of that.", "Only its likeliest places and some random ones were calculated, so a lower one may have been missed.", "A guest that takes a host atom's site, and leaves that atom between the others, can count as this defect too, but the search often misses such forms. The values aren't compared with those of the two as separate defects, which may cost less.", "Only the nearest neighbours are listed, so longer bonds may be left out.", "Every value leaves out spin–orbit coupling, which in r²SCAN+rVV10 narrows the host's gap by 0.27 eV (15%).", "The host was relaxed with its symmetry kept. On a coarser k-mesh that both codes took, VASP's gap with the supercell's PAW files differs from our DFT code's in HSE06 by −0.140 eV (−6.0%), and in DD-RSH-CAM by −0.109 eV (−3.9%). The conduction-band bottom is set by our DFT code's gap, so depths below it from VASP's cells would change by as much against VASP's own.", "DD-RSH-CAM's share of exact exchange comes from the electronic permittivity in r²SCAN, and wasn't made self-consistent. Fitted to the screening in the random-phase approximation on r²SCAN's bands, its inverse range is 1.19 Å⁻¹.", "The search can still miss a lower structure. In 91 settled defects of a random sample, twelve further random starting structures at each charge that they held lowered the least energy at some Fermi level by over 0.1 eV in 11, in r²SCAN's first supercell. The median of those falls was 0.4 eV (17% of the gap), and the largest 1.9 eV. Counting unstable charges too, 27 of 424 states fell by over 0.1 eV. This record's values include no such further random structures.", "At a charge of +1 and −1, the stage with random starts replaced the search's earlier state, for a gain of under 0.5 eV. That earlier state didn't go on to any larger supercell or hybrid, where it could be the lower. ", "To scale any error here, 0.1 eV is 4.3% of this crystal's gap in HSE06. The tests and other runs of ours that the methods' notes cite mostly used earlier builds of the programs."], "on r²SCAN+rVV10": ["Aligned by the mean electrostatic potential, HSE06's valence-band top lies 0.28 eV below r²SCAN+rVV10's, and its conduction-band bottom 0.20 eV above r²SCAN+rVV10's, whose gap is 1.84 eV with the supercell's settings. Unless it is said below, a deep level stays put while those edges move, so its depth changes by that edge's shift.", "With r²SCAN+rVV10, VASP also relaxed the states that are stable or nearly so in a larger supercell, of 128 atoms whose images lie 17.2 Å apart, and corrected them likewise. That changed their energies by −0.01 eV at +1, −0.02 eV at 0, +0.10 eV at −1, −0.08 eV at −2, −0.05 eV at −2 with the hole trapped and −0.17 eV at −3. The results include those changes, while the structures and the relaxation that follows a capture are the first cell's. Any other charge takes the change of the nearest one that was repeated without a trapped carrier. Counting from the valence-band top, the first cell alone gave (+1/0) at 0.36 eV; (0/−1) at 0.91 eV; (−1/−3) at 2.19 eV. A still larger cell might move (0/−1) and (−1/−3) by up to as much again, either way.", "The level (−1/−3) takes more than one electron at once (negative U), and there the charge −2 lies 0.25 eV higher.", "At a charge of −3, it has 4 Zn at 1.95 Å. At a charge of −1, it has 2 Zn at 1.89 Å and 1 Te at 2.07 Å, and one Zn atom has moved 1.2 Å off its site. At a charge of 0, with one unpaired electron and 67% of the atoms' spin on one N, it has 2 Zn at 1.94 to 1.96 Å and 1 Te at 2.00 Å, and one Te atom has moved 1.0 Å away from it. At a charge of +1, with two unpaired electrons and 68% of the atoms' spin on one N and one Te, it has 1 Te at 1.96 Å and 2 Zn at 1.97 to 2.00 Å, and one Te atom has moved 0.9 Å away from it.", "From its element at 0 K, whatever else that would form, it costs 1.03 eV less.", "At a charge of 0 the defect can capture an electron from the conduction-band bottom, which frees 1.30 eV. The atoms then move, by 7.6 amu^½ Å in mass-weighted distance, and give 0.29 eV to phonons, so the emission peaks at 1.00 eV. Of that relaxation, 0.07 eV is the correction for the cell's size, mostly for the ions' polarisation beyond it. The motion and its forces are only those within the cell. By the forces that set off that motion, the phonons' mean energy is 25 meV. That makes the band 0.20 eV wide at half its height in the cold, and 0.30 eV at 300 K. The two states' parabolas cross 0.86 eV up, which is the classical barrier to capture without light. Any error in HSE06's gap passes into these energies. The two charges' structures weren't found in matching places and orientations, and copies that are alike in the crystal can differ in energy in this supercell at its one k-point. So the final state was relaxed again from its copy nearest the initial structure, and ended 0.24 eV higher. The forces lead towards that copy, so the relaxation and distance above are to it. Stiff modes rule the phonons' mean energy, and far softer ones the atoms' motion, so that Huang–Rhys factor can't be trusted. In our tests of an earlier version of this method in GaN, emission peaks were 0.15 to 0.9 eV too low, or 4 to 26% of its gap.", "The spin isn't settled, since in the first supercell, with no unpaired electrons the charge of +1 lies only about 0.10 eV higher than with two. That near the conduction-band bottom, and at so high a charge, (−1/−3) may not lie in the gap at all, given the error of the correction for the cell's size.", "N₂ is taken as no richer than at 1000 K and 1 bar, and all else is at 0 K.", "The chemical potentials rest on energies at 0 K in r²SCAN+rVV10, by our DFT code, of the elements, the host and any competing phases, each relaxed within its symmetry and searched for lower magnetic states in small cells. Those phases were picked from lists of known and predicted crystals by earlier calculations and learned potentials' estimates, so one may have been missed. Unmeasured cells that seem to be only the host with a little of the guest weren't counted."], "on HSE06": ["Our DFT code then relaxed the perfect cell and seven of the defect's structures in HSE06, on the same lattice but without dispersion forces. The perfect cell's atoms hardly moved. The valence-band top is the perfect cell's highest level, moved by HSE06's step from its k-point to the true top, and the gap of 2.3 eV is HSE06's by our DFT code.", "At each structure's end our DFT code searched for a lower electronic state, with the net spin free. The atoms were held in that search, so it can miss a state that is lower only once they have moved. For the states that count it found none more than 0.03 eV lower.", "With r²SCAN+rVV10, VASP also relaxed the states that are stable or nearly so in a larger supercell, of 128 atoms whose images lie 17.2 Å apart, and corrected them likewise. That changed their energies by −0.01 eV at +1, −0.02 eV at 0, +0.10 eV at −1, −0.08 eV at −2 and −0.17 eV at −3. HSE06 wasn't run in that cell, and its energies at those charges are given the same changes. A still larger cell might move a level by up to as much again, either way. Any other charge takes the change of the nearest one that was repeated without a trapped carrier. Where its own hole is spread and not trapped, that state takes the change of the one without it.", "It takes more than one electron at once (negative U), and there the charge −2 lies 0.31 eV higher.", "Counting from the valence-band top, the study from r²SCAN+rVV10's energies, in the same gap, has (+1/0) at 0.35 eV; (0/−1) at 1.03 eV; (−1/−3) at 2.06 eV.", "At a charge of −3, it has 4 Zn at 1.94 Å. At a charge of −1, it has 2 Zn at 1.89 Å and 1 Te at 2.05 Å, and one Zn atom has moved 1.2 Å off its site. At a charge of 0, with one unpaired electron and 61% of the atoms' spin on one N, it has 2 Zn at 1.95 Å and 1 Te at 2.00 Å, and one Te atom has moved 1.0 Å away from it. At a charge of +1, it has 1 Zn at 1.92 Å and 2 Te at 2.08 to 2.11 Å, and one Zn atom has moved 0.8 Å away from it.", "The defect's own relaxation in HSE06 gained 0.02 eV at +1, 0.01 eV at 0, 0.02 eV at −1, 0.06 eV at −2 and 0.01 eV at −3.", "The atoms then move, by 5.7 amu^½ Å in mass-weighted distance, and give 0.31 eV to phonons, so the emission peaks at 0.96 eV. Of that relaxation, 0.07 eV is the correction for the cell's size, mostly for the ions' polarisation beyond it. The motion and its forces are only those within the cell. By the forces that set off that motion, the phonons' mean energy is 25 meV, and so the Huang–Rhys factor is 12. That makes the band 0.21 eV wide at half its height in the cold, and 0.31 eV at 300 K. The two states' parabolas cross 0.74 eV up, which is the classical barrier to capture without light. Any error in HSE06's gap passes into these energies. The two charges' structures weren't found in matching places and orientations, and copies that are alike in the crystal can differ in energy in this supercell at its one k-point. So the final state was relaxed again from its copy nearest the initial structure, and ended 0.18 eV higher. The forces lead towards that copy, so the relaxation and distance above are to it. Stiff modes rule the phonons' mean energy, so the Huang–Rhys factor is a lower bound. This hybrid's light, as it's calculated here, wasn't checked against measurement.", "That near the conduction-band bottom, and at so high a charge, (−1/−3) may not lie in the gap at all, given the error of the correction for the cell's size."], "on DD-RSH-CAM": ["Our DFT code then relaxed the perfect cell and eight of the defect's structures in DD-RSH-CAM, on the same lattice but without dispersion forces. The perfect cell's atoms hardly moved. The valence-band top is the perfect cell's highest level, moved by DD-RSH-CAM's step from its k-point to the true top, and the gap of 2.8 eV is DD-RSH-CAM's by our DFT code. DD-RSH-CAM's share of exact exchange falls from 100% at short range to 13% at long range, which is the inverse of the crystal's electronic permittivity, and is half way between at 0.4 Å.", "At each structure's end our DFT code searched for a lower electronic state, with the net spin free. The atoms were held in that search, so it can miss a state that is lower only once they have moved. For the states that count it found none more than 0.03 eV lower.", "At a charge of +1 the defect was also relaxed from the structure and spin that it has in HSE06, which gave no clearly lower state that it holds tightly.", "With r²SCAN+rVV10, VASP also relaxed the states that are stable or nearly so in a larger supercell, of 128 atoms whose images lie 17.2 Å apart, and corrected them likewise. That changed their energies by −0.01 eV at +1, −0.02 eV at 0, +0.10 eV at −1, −0.08 eV at −2 and −0.17 eV at −3. DD-RSH-CAM wasn't run in that cell, and its energies at those charges are given the same changes. A still larger cell might move a level by up to as much again, either way. Any other charge takes the change of the nearest one that was repeated without a trapped carrier. Where its own hole is spread and not trapped, that state takes the change of the one without it.", "As the Fermi level rises through the gap, the defect's charge goes from +1 to 0, then −1, then −3. (+1/0) lies 0.44 eV above the valence-band top and 2.36 eV below the conduction-band bottom. (0/−1) lies 1.42 eV above the valence-band top and 1.39 eV below the conduction-band bottom. (−1/−3) lies 2.31 eV above the valence-band top and 0.50 eV below the conduction-band bottom. It takes more than one electron at once (negative U), and there the charge −2 lies 0.10 eV higher.", "Counting from the valence-band top, the study from r²SCAN+rVV10's energies, in HSE06's gap of 2.3 eV, has (+1/0) at 0.35 eV; (0/−1) at 1.03 eV; (−1/−3) at 2.06 eV. That puts (+1/0) 1.98 eV, (0/−1) 1.30 eV and (−1/−3) 0.26 eV below HSE06's conduction-band bottom.", "At a charge of −3, it has 4 Zn at 1.94 Å. At a charge of −1, it has 2 Zn at 1.89 Å and 1 Te at 2.04 Å, and one Zn atom has moved 1.1 Å off its site. At a charge of 0, with one unpaired electron and 69% of the atoms' spin on one N, it has 2 Zn at 1.95 Å and 1 Te at 2.00 Å, and one Te atom has moved 1.0 Å away from it. At a charge of +1, with two unpaired electrons and 72% of the atoms' spin on one N and one Te, it has 1 Te at 1.94 Å and 2 Zn at 2.00 to 2.02 Å, and one Te atom has moved 0.9 Å away from it.", "The defect's own relaxation in DD-RSH-CAM gained 0.04 eV at +1, 0.02 eV at 0, 0.04 eV at −1, 0.11 eV at −2 and 0.03 eV at −3.", "At a charge of −1 the defect can capture a hole from the valence-band top, which frees 1.42 eV. The atoms then move, by 8.4 amu^½ Å in mass-weighted distance, and give 0.58 eV to phonons, so the emission peaks at 0.83 eV. Of that relaxation, 0.07 eV is the correction for the cell's size, mostly for the ions' polarisation beyond it. The motion and its forces are only those within the cell. By the forces that set off that motion, the phonons' mean energy is 24 meV, and so the Huang–Rhys factor is 25. That makes the band 0.28 eV wide at half its height in the cold, and 0.42 eV at 300 K. The two states' parabolas cross 0.30 eV up, which is the classical barrier to capture without light. Any error in DD-RSH-CAM's gap passes into these energies. Stiff modes rule the phonons' mean energy, so the Huang–Rhys factor is a lower bound. This hybrid's light, as it's calculated here, wasn't checked against measurement.", "The search can miss holes that are trapped on separate anions, and the hybrid was given a further start for them only where its notes say so, on one choice of atoms. So a state with several holes may lie lower than any here, by some tenths of an eV or more, which would move or add levels on the valence band's side."]}, "run_times": ["HSE06 single point, with a search for lower states, in our DFT code, 2 runs (54 to 55 atoms): 389 to 461 s each on 8 vCPUs (AMD EPYC, Intel Xeon).", "HSE06 relaxation, with a search for lower states, in our DFT code, 9 runs (54 to 55 atoms): 474 to 4,981 s each on 8 vCPUs (AMD EPYC, Intel Xeon).", "HSE06 band edges of the host in our DFT code (2 atoms): 31 s on 16 vCPUs (Intel Xeon).", "DD-RSH-CAM single point, with a search for lower states, in our DFT code, 2 runs (54 to 55 atoms): 581 to 1,618 s each on 8 vCPUs (AMD EPYC).", "DD-RSH-CAM relaxation, with a search for lower states, in our DFT code, 10 runs (54 to 55 atoms): 713 to 5,632 s each on 8 vCPUs (AMD EPYC, Intel Xeon).", "DD-RSH-CAM band edges of the host in our DFT code (2 atoms): 32 s on 16 vCPUs (Intel Xeon).", "HSE06 single point of a reference in our DFT code (2 atoms): 8 s on 8 vCPUs (AMD EPYC).", "r²SCAN+rVV10 single point, with a search for lower states, in our DFT code, 5 runs (54 to 55 atoms): 104 to 251 s each on 8 vCPUs (Intel Xeon).", "r²SCAN+rVV10 single point of a reference in our DFT code (2 atoms): 3 s on 8 vCPUs (AMD EPYC).", "G₀W₀ of the host in our DFT code (2 atoms): 8 s on 16 vCPUs (AMD EPYC).", "G₀W₀ of a doped supercell in our DFT code (55 atoms): 1,093 s on 16 vCPUs (Intel Xeon)."]}